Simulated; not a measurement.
{"formula": "SrCu2S2", "space_group": "Pnma", "property": "surface energy and band edges", "of": {"face": "(1 0 0)", "termination": "half a plane of Sr, with S at 0.73 Å beneath it as cut"}, "method": {"name": "r²SCAN on a slab, with HSE06 for the band edges that are marked so", "program": "our DFT code", "known_error": "In our tests on ten faces, ionisation energies were on average 0.4 eV off in HSE06 and 0.8 in r²SCAN, and up to 1.1 and 1.7 too low (MgO), and seven faces' affinities 0.3 and 0.4 eV off on average, and up to 0.9 and 1.2; the surface energy is untested."}, "notes": ["The band edges are the crystal's own, and leave out the face's states in the gap.", "The cut leaves half of one plane on each side, and a face that ends in a whole plane can have very different values.", "The cut breaks 15.4 Sr–S (2.95 to 3.16 Å) and 5.1 Cu–S (2.34 Å) bonds per nm², for the two new faces together.", "The slab is bare and stoichiometric. A learned potential (PET-OMat) chose its cut and starting positions, from which r²SCAN relaxed it, with its middle held. A reconstruction may have been missed.", "The remaining notes are on the crystal's structure and ground state.", "r²SCAN puts Cu's and Ag's filled d levels too high, so such a compound's gap is typically 0.6 to 1.1 eV too narrow, and can close."], "structure": {"cell": {"a": 9.212, "b": 3.893, "c": 10.034}, "sites": [["Sr", "4c", 0.249, 0.25, 0.1843], ["Cu", "4c", 0.0536, 0.25, 0.9005], ["Cu", "4c", 0.0757, 0.25, 0.4557], ["S", "4c", 0.3298, 0.25, 0.4692], ["S", "4c", 0.4812, 0.25, 0.8228]], "relaxed_in": "r²SCAN", "starting_structure": "a calculated one from the Open Quantum Materials Database", "slab": {"atoms": 60, "thickness_A": 27.6, "surface_cell": {"a": 3.89, "b": 10.03, "gamma": 90.0}}}, "values": {"surface_energy_J_per_m2": 0.81, "ionisation_energy_eV": 3.36, "electron_affinity_eV": 2.17, "ionisation_energy_hse06_eV": 3.93, "electron_affinity_hse06_eV": 1.95, "gap_at_face_eV": 0.7, "filled_surface_states_above_valence_top_eV": 0.49, "tensile_surface_stress_averaged_over_directions_N_per_m": -0.7, "outer_atoms_move_out_from_slab_middle_A": {"Sr": -0.68}}, "ground_state": {"method": "r²SCAN", "program": "our DFT code", "energy_above_hull_meV_per_atom": 12, "magnetic_order": "none"}, "notes_on_the_results": {"notes": ["Another cut of this face gives 0.77 J/m², as the mean of its two sides.", "The remaining notes are on the crystal's structure and ground state.", "An estimate puts this formula's other structure higher. It rests on a stored DFT result in VASP's r²SCAN+rVV10, shifted by a fit to the scale of our DFT code's r²SCAN. Only the shift depends on a structure that a learned potential relaxed."]}, "run_times": {"this_property": ["The learned potential PET-OMat, first guess at the structure, which DFT may not use (20 atoms): 8 s on 4 vCPUs (AMD EPYC).", "The learned potential PET-OMat, screening and relaxations of candidate slabs, 3 runs (at most 128 atoms): from 97 s (1 face) to 13 min (14 faces) on 16 vCPUs (AMD EPYC), summing to 17 min.", "Our DFT code, r²SCAN relaxation in a fixed cell, 10 runs (cell with vacuum): from 24 s to 1.9 min (both of those: 40 atoms, 10 k-points, 5 steps) on 16 vCPUs, summing to 11 min.", "Our DFT code, r²SCAN single point, 14 runs (cell with vacuum): from 19 s (80 atoms, 2 k-points) to 93 s (60 atoms, 12 k-points) on 16 vCPUs, summing to 10 min.", "Our DFT code, r²SCAN single point, 6 runs: from 13 s (20 atoms, 36 k-points) to 56 s (40 atoms, 10 k-points, cell with vacuum) on 4 vCPUs, summing to 3.5 min.", "Our DFT code, r²SCAN single point with band energies, 5 runs (cell with vacuum): from 2.0 min (60 atoms, 32 k-points, bands at 21 k-points) to 2.8 min (120 atoms, 4 k-points, bands at 12 k-points) on 16 vCPUs (AMD EPYC), summing to 12 min.", "Our DFT code, r²SCAN single point with band energies, 2 runs (20 atoms, bands at 1 k-point): 12 s (24 k-points) and 17 s (63 k-points) on 4 vCPUs (AMD EPYC).", "Our DFT code, HSE06 single point, 6 runs: from 35 s (20 atoms, 63 k-points) to 2.5 min (80 atoms, 2 k-points, cell with vacuum) on 16 vCPUs (AMD EPYC), summing to 12 min.", "Together these used 17 vCPU-hours.", "These runs were for 5 cuts of its faces together."]}}